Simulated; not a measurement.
{"formula": "Mn2TeO6", "space_group": "Pbcm", "property": "band gap", "method": {"name": "HSE06, without phonons or spin–orbit coupling, but for the values that name the coupling", "program": "dft", "known_error": "In our tests on 44 magnetic insulators of 3d metals, HSE06 missed the measured gap, mostly an edge of absorption, by 0.7 eV on average, and was usually too wide."}, "notes": ["The least direct gap is taken within one spin.", "HSE06 can hold up moments and open a false gap in a compound that is really a metal, as many with one d electron or a mixed valence are.", "That is with the moments along c, and is only an estimate, since a magnet's band edges may be other states in the two methods.", "Coordinates of k are in the reciprocal axes of the conventional cell.", "The remaining notes are on the crystal's structure and ground state.", "r²SCAN+U can choose the wrong magnetic order, or give one to a crystal that really has none."], "values": {"band_gap_eV": 1.66, "gap_type": "indirect", "valence_top_at": "zone-boundary point k = (0, 0, 0.5)", "conduction_bottom_at": "zone-boundary point k = (0.5, 0, 0)", "least_direct_gap_eV": 1.95, "least_direct_gap_at": "zone-boundary point k = (0.5, 0, 0)", "band_gap_with_spin_orbit_eV": 1.66, "sizes_of_the_largest_moments_within_atomic_spheres_μB": {"Mn": 3.4}}, "structure": {"cell": {"a": 9.174, "b": 13.084, "c": 6.486}, "sites": [["Mn", "4d", 0.1509, 0.126, 0.25], ["Mn", "4d", 0.1793, 0.6237, 0.25], ["Mn", "4d", 0.3316, 0.3679, 0.25], ["Mn", "4d", 0.3365, 0.8829, 0.25], ["Te", "4d", 0.0086, 0.8748, 0.25], ["Te", "4d", 0.491, 0.1263, 0.25], ["O", "4d", 0.1419, 0.2709, 0.25], ["O", "4d", 0.1618, 0.4598, 0.25], ["O", "4d", 0.1597, 0.9796, 0.25], ["O", "4d", 0.1783, 0.7878, 0.25], ["O", "4d", 0.4915, 0.9783, 0.25], ["O", "4d", 0.496, 0.2749, 0.25], ["O", "8e", 0.0181, 0.6239, 0.0491], ["O", "8e", 0.3344, 0.1289, 0.0529], ["O", "8e", 0.3437, 0.6232, 0.0617]], "relaxed_in": "r²SCAN+U (U = 1.7 eV on Mn)", "starting_structure": "a calculated one from the Open Quantum Materials Database"}, "ground_state": {"method": "r²SCAN+U", "program": "dft", "energy_above_hull_meV_per_atom": 0, "band_gap_eV": 0.37, "band_gap_with_spin_orbit_eV": 0.37, "magnetic_order": "ferromagnetic"}, "notes_on_the_results": {"notes": ["Both edges belong to the majority spin.", "Spin–orbit coupling doesn't change the gap in r²SCAN+U on this structure, and so is taken not to change HSE06's.", "The remaining notes are on the crystal's structure and ground state.", "The gap depends on the magnetic order: on the k-points of the final runs in r²SCAN+U, an order with opposed spins at +13.3 meV per Mn has a gap about 0.3 eV wider than the given order's."]}, "run_times": {"this_property": ["HSE06 single point with band energies (72 atoms, 8 k-points, bands at 3 k-points, spin-polarised): 2.2 min on 32 vCPUs (Intel Xeon)."]}}